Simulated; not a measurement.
{"formula": "CsAgYBr5", "space_group": "C2/c", "property": "band gap", "method": {"name": "HSE06, without phonons or spin–orbit coupling, but for the values that name the coupling", "program": "dft"}, "structure": {"cell": {"a": 9.064, "b": 12.689, "c": 10.452, "beta": 107.49}, "sites": [["Cs", "4e", 0, 0.3564, 0.25], ["Ag", "4e", 0, 0.6757, 0.25], ["Y", "4a", 0, 0, 0], ["Br", "4e", 0, 0.0757, 0.25], ["Br", "8f", 0.1078, 0.1993, 0.591], ["Br", "8f", 0.196, 0.4294, 0.9589]], "relaxed_in": "r²SCAN+rVV10", "starting_structure": "a calculated one from the Alexandria database"}, "values": {"band_gap_eV": 4.16, "gap_type": "direct", "valence_top_at": "Γ", "conduction_bottom_at": "Γ", "least_direct_gap_eV": 4.16, "band_gap_with_spin_orbit_eV": 4.12}, "ground_state": {"method": "r²SCAN+rVV10", "program": "dft", "energy_above_hull_meV_per_atom": 56, "band_gap_eV": 3.31, "magnetic_order": "none"}, "notes_on_the_results": {"notes": ["The gap with spin–orbit coupling is HSE06's, less the 0.04 eV that the coupling takes from the gap in r²SCAN on this structure."], "on_the_method": {"known_error": "In our tests on ten ionic halides to which it gave 4 to 6 eV, HSE06 was 1.1 to 2.6 eV narrower than the measured band gap."}}, "run_times": {"this_property": ["HSE06 single point with band energies (16 atoms, 12 k-points, bands at 3 k-points): 24 s on 16 vCPUs (Intel Xeon).", "r²SCAN single point (16 atoms, 18 k-points): 10 s on 4 vCPUs (Intel Xeon).", "r²SCAN single point (16 atoms, 84 k-points): 15 s on 16 vCPUs (Intel Xeon).", "r²SCAN single point with band energies (16 atoms, 18 k-points, bands at 52 k-points): 17 s on 16 vCPUs (Intel Xeon).", "r²SCAN single point with band energies (16 atoms, 18 k-points, bands at 5 k-points): 14 s on 4 vCPUs (Intel Xeon).", "r²SCAN+SOC single point with band energies (16 atoms, 18 k-points, with a search for the band edges over many further k-points): 23 s on 16 vCPUs (Intel Xeon).", "Together these used 23 vCPU-minutes.", "Of these, the runs added for a study of the band edges with spin–orbit coupling (methods run: r²SCAN, r²SCAN+SOC) used 16 vCPU-minutes.", "A calculation may also rest on runs that weren't added for it."]}}